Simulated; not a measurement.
{"formula": "Na2CuAlP2", "space_group": "Ibam", "property": "spin–orbit splittings at the band edges", "method": {"name": "r²SCAN with spin–orbit coupling", "program": "dft", "known_error": "In our tests on 11 semiconductors with no atom heavier than tellurium, r²SCAN's split-off energies were typically 5% under the measured ones (in Carrier and Wei, arXiv:cond-mat/0403409), while its gaps are usually too narrow, and its spin splittings have had only one test against measurement (Sakano et al., arXiv:1205.3005)."}, "notes": ["The bands, and so the gap, were made self-consistent with spin–orbit coupling, with no atom moved.", "The crystal has an inversion, which with time reversal keeps every level twofold, so no band's spins are split.", "Coordinates of k are in the reciprocal axes of the conventional cell.", "The remaining notes are on the crystal's structure and ground state.", "The gap in r²SCAN is typically 20 to 30% too narrow, by our tests."], "values": {"r²SCAN_gap_without_the_coupling_eV": 1.59, "r²SCAN_gap_with_the_coupling_eV": 1.59, "valence_top_at": "Γ", "conduction_bottom_at": "near k = (0, 1, 0.2)", "valence_spin_splitting_meV": 0, "valence_spin_splitting_coefficient_α_eV_Å": 0, "conduction_spin_splitting_meV": 0, "conduction_spin_splitting_coefficient_α_eV_Å": 0}, "structure": {"cell": {"a": 5.48, "b": 13.667, "c": 5.753}, "sites": [["Na", "8j", 0.2295, 0.1781, 0], ["Cu", "4a", 0, 0, 0.25], ["Al", "4b", 0.5, 0, 0.25], ["P", "8j", 0.2373, 0.3968, 0]], "relaxed_in": "r²SCAN", "starting_structure": "a calculated one from the Alexandria database"}, "ground_state": {"method": "r²SCAN", "program": "dft", "energy_above_hull_meV_per_atom": 0, "magnetic_order": "none"}, "notes_on_the_results": {"notes": ["Without the coupling, neither edge is a threefold level that lies clear of the other bands, so no split-off energy is given."]}, "run_times": {"this_property": ["r²SCAN+SOC single point with band energies (12 atoms, 48 k-points, with a search for the band edges over many further k-points): 10 s on 16 vCPUs (AMD EPYC)."]}}